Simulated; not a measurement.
{"fragment": "SiH2N(CH3)2", "formula": "SiC2H8N", "face": "hexagonal MoSi₂(10-11)", "about": "Part of a network of reactions for the thermal atomic layer deposition of MoSi2 on itself. The slab was cut from the crystal at rev-vdW-DF2's lattice (a = 4.612, c = 6.600 Å), and is 6.8 Å thick, with its lowest 45% of atoms held and Si outermost. In rev-vdW-DF2 it had the lowest surface energy, by only 0.7%, of 24 endings of 6 low-index faces that aren't polar, each in its smallest cell, at chemical potentials midway between those of the film's equilibria with its two neighbouring solids. In rev-vdW-DF2's tests of this slab with Cl, CO and an adatom, a finer k-mesh than the energies' moved an energy of adsorption by up to 0.02 eV (1.5%), a wider cell (where the site was the same) by 0.02 eV (1.3%), and more held layers by 0.03 eV (2.0%), where the percentages are of those energies' mean size. The solid MoSi2 of a cycle's reactions is the usual form, against which this one's static energy is +0.028 eV an atom in rev-vdW-DF2. The film is taken to be this form of the crystal, though it may grow in another, or be amorphous.", "method": "Plane-wave PAW DFT. rev-vdW-DF2 made the structures and vibrations, from starts that learned potentials proposed, and r²SCAN+rVV10, optB88-vdW and RPBE are single points on those structures. optB88-vdW is close kin to rev-vdW-DF2, so their agreement shows little, and RPBE has no dispersion, so it binds large fragments too weakly. A star marks what is adsorbed. Each fragment is alone in its cell on a clean face, where a film that grows is crowded and rough. Energies are electronic, with no zero-point energy unless they say so. The slab is Mo18Si42, with its lowest 27 atoms held, in a cell of 1.07 nm² by 22.5 Å, with a dipole correction. Its k-mesh is 2×2 shifted for structures and 3×3 for energies, which are extrapolated from a Gaussian smearing of 0.2 eV. Each energy had a search for lower electronic states. rev-vdW-DF2's also tested for a magnet, and the other methods have spin only where it found one. Free molecules and solids were relaxed in rev-vdW-DF2 too, in cells and meshes of their own, and each method has one cutoff for them and the slab. Atoms count as bonded within 1.22 times the sum of their covalent radii plus 0.1 Å, and hollows of different stacking aren't told apart. Wavenumbers are with the slab held still, so by the reduced mass the stretch of a bond to one of its atoms is too low, by up to about half where that atom is much the lighter.", "search": "The learned potential PET-MAD relaxed 112 starts, which were made by docking it at random sites. It then tried 64 changes to the lowest. Another learned potential relaxed 144 more starts. DFT relaxed 5 of the proposed structures.", "known_errors": ["Against 9 binding energies of H, O and small molecules on Ru, Rh and Ir, derived from measurements, the mean absolute error was 0.33 eV (29% of the mean size) in rev-vdW-DF2, 0.49 (43%) in r²SCAN+rVV10, 0.33 (29%) in optB88-vdW and 0.29 (25%) in RPBE. In rev-vdW-DF2, all of them were too strong. RPBE's error is mostly that of NH₃ and two alkanes, which it binds too weakly or not at all. In rev-vdW-DF2, 7 differences between them of over 0.2 eV (0.61 on average) were 25% off, and 100% had the right sign. So rev-vdW-DF2 missed our pass mark (0.2 eV and 25%, with differences under 50% off and 85% right in sign). Trends between faces are barely tested. No measured case had a halogen, a precursor or a large ligand, or was on Mo or a compound.", "A random 75 early fragments were searched again, about three times as hard and from another seed. In rev-vdW-DF2 that found a state over 0.1 eV lower (3% of a mean formation energy) in 6 of them, by at most 0.8 eV. The larger ones among them had had about 50 to 65 starts on PET-MAD, where later ones have 112."], "first_starts_that_became_something_else_on_PET-MAD": {"SiHN(CH3)2* + H*": 14}, "formation_energy_eV": {"reaction": "2 CH4(g) + NH3(g) + SiH4(g) → SiH2N(CH3)2* + 3.5 H2(g)", "rev-vdW-DF2": 0.05, "r²SCAN+rVV10": 0.12, "optB88-vdW": 0.18, "RPBE": 1.73, "range": "1.68 eV, 323% of their mean size (0.13 eV without RPBE)", "signs": "agree"}, "in_rev-vdW-DF2": {"bonded": "N to 1 Si; Si to 2 Mo and 2 Si; H to 1 Mo", "bonds_to_the_slab_Å": {"N5–Si(s)": [1.92], "Si10–Mo(s)": [2.52, 2.72], "Si10–Si(s)": [2.83, 2.9], "H12–Mo(s)": [1.79]}, "own_bonds_Å": {"C1–N5": 1.49, "N5–C6": 1.49, "N5–Si10": 1.99, "Si10–H11": 1.5, "Si10–H12": 1.74}, "bader_charge_e": -0.48, "bader_charges_e": {"C1": 0.27, "N5": -1.47, "C6": 0.27, "Si10": 1.38}, "work_function_eV": {"clean": 5.07, "with_it": 3.96}, "d_band_centre_of_the_bonded_atoms_when_clean_eV": -0.19, "largest_move_of_a_slab_atom_Å": 0.89, "poses_and_their_eV_above_it_on_the_structures_mesh": [["N to 1 Si; Si to 2 Mo and 2 Si; H to 1 Mo", 0.0], ["N to 1 Si; Si to 1 Mo and 2 Si", 0.05], ["N to 1 Si; Si to 2 Mo and 2 Si; H to 1 Mo", 0.14], ["N to 1 Si; Si to 1 Mo and 2 Si", 0.44]], "structure_Å": "C1 0.00 0.00 2.42; H2 -0.08 -0.88 1.76; H3 0.86 -0.12 3.09; H4 -0.92 0.07 3.02; N5 0.18 1.24 1.61; C6 0.17 2.40 2.56; H7 1.01 2.30 3.27; H8 0.26 3.34 2.02; H9 -0.78 2.39 3.11; Si10 1.89 1.26 0.60; H11 2.72 1.21 1.85; H12 1.55 2.96 0.60; Si(s) -1.13 1.39 0.22; Mo(s) 3.10 0.19 -1.59; Mo(s) 1.82 3.04 -1.18; Si(s) 4.27 2.40 -0.60; Si(s) 0.97 -1.11 -0.66"}, "doubts": ["Some of these results are doubtful; see the notes after them."], "notes_on_the_results": {"doubts": ["It moves an atom of the slab by 0.89 Å, so it doesn't simply lie on the face as that was cut.", "In DFT 1 of its 5 starts didn't stay whole, and the lowest of those became SiHN(CH3)2* + H*, so this minimum may be a high and short-lived one, whose energy is no guide to how strongly the face binds it."]}, "run_times": ["a search for a fragment's poses with the learned potential PET-MAD (72 atoms): 408 s on 16 vCPUs (Intel Xeon).", "relaxations with a learned potential, and not DFT (72 atoms): 20 s on one shared H100.", "rev-vdW-DF2 relaxation of a slab, 6 runs (60 to 72 atoms): 35 to 132 s each on 16 vCPUs (AMD EPYC, Intel Xeon).", "rev-vdW-DF2 single point on a slab, with a search for lower electronic states, 4 runs (60 to 72 atoms): 17 to 253 s each on 16 vCPUs (AMD EPYC).", "r²SCAN+rVV10 single point on a slab, with a search for lower electronic states, 2 runs (60 to 72 atoms): 61 to 222 s each on 16 vCPUs (AMD EPYC, Intel Xeon).", "optB88-vdW single point on a slab, with a search for lower electronic states, 2 runs (60 to 72 atoms): 37 to 101 s each on 16 vCPUs (AMD EPYC, Intel Xeon).", "RPBE single point on a slab, with a search for lower electronic states, 2 runs (60 to 72 atoms): 34 to 49 s each on 16 vCPUs (Intel Xeon).", "rev-vdW-DF2 force constants of an adsorbate by finite differences in the DFT code, 2 runs (72 atoms): 545 to 571 s each on 16 vCPUs (AMD EPYC, Intel Xeon)."]}